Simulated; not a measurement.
{"formula": "TaRh3", "space_group": "Pm-3m", "property": "relaxed structure and ground state", "method": {"name": "r²SCAN", "program": "ABINIT 10.8.3", "in_general": "The crystal is relaxed with density functional theory in ABINIT, a plane-wave PAW code, using r²SCAN, a meta-GGA functional, with spin. DFT starts from a learned potential's guess (PET-MAD or PET-OMat) where that lies near the starting structure, and from the starting structure too where the guess goes far. A few collinear magnetic orders are tried wherever a moment survives, and the relaxation keeps the starting symmetry unless such an order lowers it. All this is at 0 K, for perfectly ordered crystals, without zero-point energy, spin–orbit coupling, a Hubbard U or long-range dispersion forces. ABINIT's PAW files are the JTH set, which was made with PBE."}, "structure": {"cell": {"a": 3.867}, "sites": [["Ta", "1a", 0, 0, 0], ["Rh", "3c", 0, 0.5, 0.5]], "relaxed_in": "r²SCAN", "starting_structure": "a measured one from the Crystallography Open Database", "before_relaxation": {"space_group": "Pm-3m", "cell": {"a": 3.86}, "sites": [["Ta", "1a", 0, 0, 0], ["Rh", "3c", 0, 0.5, 0.5]]}}, "values": {"volume_Å3_per_atom": 14.46, "density_g_per_cm3": 14.06, "formation_energy_eV_per_atom": -0.648, "band_gap_eV": 0.0, "magnetic_order": "none"}, "measured": ["Measured at an unlisted temperature: a = 3.860 Å (Transactions of the American Institute of Mining, Metallurgical and Petroleum Engineers 215, 976, 1959; COD 1537859). The relaxed volume is 0.6% larger."], "notes_on_the_results": {"notes": ["Relaxed TaRh₃: space group Pm-3m, 4 atoms in the primitive cell, 14.46 Å³ per atom, 14.06 g/cm³", "Neighbours: Ta has 12 Rh at 2.73 Å [cuboctahedron]. Rh has 4 Ta at 2.73 Å and 8 Rh at 2.73 Å [cuboctahedron]. The shortest Ta–Ta distance is 3.87 Å.", "Formation energy: −0.648 eV per atom, from bcc Ta (space group Im-3m) and fcc Rh (space group Fm-3m).", "Magnetism: no moments. No lower state came from starting with parallel spins.", "Band gap (r²SCAN): none, so it is a metal. The density of states at the Fermi level, averaged over about 0.1 eV, is 0.47 per eV per atom."]}, "run_times": {"this_calculation": ["ABINIT, r²SCAN single point, 3 runs (4 atoms, light settings): from 44 s (500 k-points) to 2.3 min (500 k-points, spin-polarised) on 16 vCPUs, summing to 4.5 min.", "The learned potential PET-OMat, finite-difference Hessian to precondition DFT's relaxation, 2 runs (4 atoms): 6 s each on 4 vCPUs (AMD EPYC).", "ABINIT, r²SCAN relaxation, 2 runs (4 atoms, 2 steps): 1.7 min (500 k-points) and 2.5 min (2,048 k-points) on 16 vCPUs (Intel Xeon).", "ABINIT, r²SCAN single point with band energies (4 atoms, 686 k-points, bands at 85 k-points): 80 s on 16 vCPUs (Intel Xeon).", "Together these used 2.7 vCPU-hours."]}}